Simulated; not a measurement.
{"formula": "Zn7Al2", "space_group": "P-31m", "property": "electric field gradients and quadrupole couplings", "method": {"name": "r²SCAN", "program": "dft", "known_error": "In our tests on 74 crystals, 83 quadrupole couplings of various elements lay typically 10% from the measured ones, and within 25% four times in five, though small ones can be far off."}, "caution": "Some of these results are doubtful; see the notes after them.", "structure": {"cell": {"a": 4.824, "c": 6.6}, "sites": [["Zn", "1a", 0, 0, 0], ["Zn", "6k", 0.3325, 0, 0.3365], ["Al", "2c", "1/3", "2/3", 0]], "relaxed_in": "r²SCAN", "starting_structure": "a calculated one from the Alexandria database"}, "values": {"sites": null}, "ground_state": {"method": "r²SCAN", "program": "dft", "energy_above_hull_meV_per_atom": 33, "magnetic_order": "none"}, "notes_on_the_results": {"notes": ["The gradients are for atoms at rest. Vzz is the tensor's principal value of largest size, in 10²¹ V/m², and η its asymmetry. C_Q is the size of eQVzz/h, for ²⁷Al, which has spin 5/2 and Q = +146.6 mb (Stone, IAEA, INDC(NDS)-0833, 2021). A site's number counts its element's sites in the structure's order. None is given as a value, since a gradient at Al didn't settle.", "The gradient at Al didn't settle, since its Vzz of about +0.03 changes by 0.06 on a coarser mesh of k-points.", "Vzz at other sites: Zn1 +0.43, Zn2 −1.50. Vzz at Zn1 is unsure, since it changes much with the k-points.", "At another element's site that isn't called unsure, a coarser mesh of k-points may change the gradient by up to a quarter, or by 0.04 × 10²¹ V/m² where it is small."]}, "run_times": {"this_property": ["r²SCAN single point with electric field gradients, 2 runs (9 atoms): 9 s (1,690 k-points) and 15 s (3,000 k-points) on 16 vCPUs (AMD EPYC)."]}}